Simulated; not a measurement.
{"material": "amorphous Ba₀.₆Ca₀.₄O₁ on GaN", "family": "amorphous insulators on GaN and silicon carbide", "design": {"channel": "GaN", "host": "Ba", "guest": "Ca", "share": 0.4, "nitrogen": 0}, "what": "band alignment of amorphous Ba₀.₆Ca₀.₄O₁ on GaN(0001)", "method": "The line-up is the mean of 10 stacks in r²SCAN, and the insulator's edges are the median of 6 vibrating cells in dielectric-dependent PBE0. All were quenched with the learned potential PET-MAD. The channel's edges are HSE06's, with spin–orbit coupling. The code is our DFT code, but for the channel's lattice and spin–orbit shift and the permittivity, which are VASP's. The interfaces are abrupt, with no interlayer. A stack has a gap if r²SCAN gives it over 0.3 eV at its one k-point. The others are averaged in, and the barriers are unsound if they are the majority. VASP is version 6.6.1, in our patched build r9 for the channel, and our patched build r10 for the permittivity. Stacks and cells of the glass are tested by their structures, with limits of our own, and those that fail are left out of the means. A stack fails if no chain of bonds leads through its insulator, if it holds a molecule of N₂, or if it partly crystallised. A cell of the glass fails for either of the last two reasons, and also counts as partly crystallised if neighbouring cations' bond-order vectors q₆ overlap by over 0.5 on average. One with a bond between two anions is also run in r²SCAN on 2×2×2 k-points, and fails unless it has a gap of at least 0.5 eV there. Any that fail several tests are counted under only one. The method's own check against measurements was made without these tests. PET-MAD gives forces in two ways, as the gradient of its energy and by a quicker direct prediction, which needn't agree with it. The glass alone was quenched with the gradient. The stacks, and the glasses in the method's own check against measurements, were quenched with the direct forces. On average, the middles of the stacks' films are 81% as dense as the glass. The optical permittivity is from r²SCAN in VASP.", "check_against_measurements": {"summary": "Barriers for holes were compared with 18 photoemission values from three groups, mostly of simple oxides on GaN. A change of insulator within one group's values was 0.63 eV off, against 1.03 eV for predicting no change, but among the metal oxides alone it was hardly better than predicting no change. Barriers for electrons failed the same check (1.6 eV off, no better than no change), and oxynitrides, the interface's own dipole and the other properties are unchecked.", "properties": {"barrier for holes": {"bar": "missed, with an error in a change of 0.63 eV, where 0.5 was allowed and predicting no change gives 1.03", "least_change_taken_as_resolved": "0.65 eV"}}, "failed": {"barrier for electrons": "an error in a change of 1.63 eV, against a bar of 0.50 and 1.60 for predicting no change"}}, "known_limit": "Against 12 measured cases on GaN and SiC, ten of this method's conduction edges were within about 0.8 eV, as often high as low. MgO's was about 3 eV too low, and that of an oxide of Al and Ti 1.5 eV too high. So a change in the barrier for electrons between insulators was no better than predicting none.", "caveats": ["By our own rule, a cell is partly crystallised if its cations' strongest Bragg peak is over half a perfect crystal's. Glassy ones have 0.15 to 0.4 of it, and some lie between.", "The hybrid's gaps of these glasses can miss those of real films by about 2 eV either way. Silica's is 9.9 eV against a measured 8.9 (Afanas'ev and Stesmans, 2000), and MgO's barriers on GaN are 2.3 eV for holes and 0.1 for electrons, against a measured 1.2 and 2.8 (Supardan and colleagues, 2019)."], "percent_of_stacks_with_a_gap": 100.0, "channel_gap_ev": 3.154, "values": {"electron_barrier_ev": 1.625, "hole_barrier_ev": -0.453, "insulator_gap_ev": 4.327, "density_g_cm3": 4.519, "optical_permittivity": 3.579}, "standard_errors_of_sampling": {"electron_barrier_ev": 0.094, "hole_barrier_ev": 0.085, "insulator_gap_ev": 0.068, "density_g_cm3": 0.045, "optical_permittivity": 0.033}, "tests_of_the_structures": {"stacks": {"calculated": 10, "passed": 10}, "cells_of_the_glass": {"calculated": 6, "passed": 6}}, "definitions": "The barrier for holes is the channel's valence edge less the insulator's, and that for electrons is the insulator's conduction edge less the channel's. By our own rule, the glass's valence edge passes over one filled level for every 20 anions, which in oxides usually puts it 0.2 to 0.7 eV under the highest, and with nitrogen can put it further. Its conduction edge passes over up to as many empty levels that are spread over fewer than ten atoms.", "run_times": ["r²SCAN and HSE06 on the channel's crystal in our DFT code (4 atoms): 11 s on 16 vCPUs (Intel Xeon).", "melt and quench of the insulator on the channel with PET-MAD, 10 runs (277 atoms): 812 to 1,783 s each on 16 vCPUs (AMD EPYC).", "r²SCAN relaxation of the stack in our DFT code, 10 runs (367 atoms): 680 to 2,554 s each on 16 vCPUs (Intel Xeon).", "melt, quench and vibrations of the glass with PET-MAD, on its energy's gradient, 6 runs (96 atoms): 2,388 to 3,480 s each on 4 vCPUs (AMD EPYC).", "r²SCAN relaxation of the glass in our DFT code, 6 runs (96 atoms): 109 to 918 s each on 16 vCPUs (AMD EPYC, Intel Xeon).", "levels of the glass in our DFT code, once with HSE06 and twice with dielectric-dependent PBE0, 6 runs (96 atoms): 302 to 595 s each on 16 vCPUs (AMD EPYC, Intel Xeon)."]}